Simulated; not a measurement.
{"formula": "Hf2Pd2Zn3", "space_group": "C2/m", "property": "optical response and colour of a metal", "method": {"name": "r²SCAN", "program": "dft", "known_error": "In our tests on 21 metals, its reflectance near 633 nm missed the measured one by 4 percentage points in the median, but by 19 to 28 in copper, TiN and AuAl₂, and in an earlier test by 38 in VN."}, "notes": ["The spectrum is that of independent particles, without local fields or spin–orbit coupling. The free electrons' damping isn't calculated, but taken as 0.1 eV. The transitions between bands are smeared by 0.1 eV, and their lifetimes, which would smooth peaks and dips, are left out.", "A reflectance is a flat surface's at normal incidence, and the colour is that of its mirror reflection in daylight. They and ε are means over polarisations. The film is free-standing and has that mean ε, and the sunlight is AM1.5G. The sphere is far smaller than the wavelength, and a value for a range is a mean over photon energy.", "The lowest plasmon is taken as the first energy at which ε₁ rises through zero with an ε₂ under 2, or under 5 if that zero is sharp. The strongest peak of energy loss can lie far higher. Over 8 eV ε₁ often grazes zero, so the plasmon can be many eV wide, and another zero could have counted. Its energy hasn't been tested against measurement."], "values": {"unscreened_plasma_energy_of_free_electrons_eV": 4.03, "least_unscreened_plasma_energy_over_polarisations_eV": 3.69, "polarisation_of_plasmon_and_onset": "in the direction in which the crystal conducts best", "lowest_plasmon_eV": 13.82, "interband_onset_eV": null, "reflectance_percent": {"450 nm": 48, "550 nm": 52, "633 nm": 58, "650 nm": 59}, "permittivity_at_633_nm": {"ε1": -5.7, "ε2": 17}, "interband_ε2": {"0.5 eV": 69, "0.75 eV": 51, "1 eV": 40, "1.25 eV": 33, "1.5 eV": 26, "2 eV": 17, "3 eV": 9.8, "5 eV": 8.9}, "plasmonic_quality_−ε1/ε2_at_633_nm": 0.33, "colour_CIELAB": {"L*": 78, "a*": 3, "b*": 5, "C*": 6}, "sunlight_absorbed_by_an_opaque_piece_percent": 40, "daylight_through_a_10_nm_film_percent": 30, "width_of_hyperbolic_range_eV": 0.0, "absorption_of_a_small_sphere_in_water_um2_per_um3": {"400 to 700 nm": 19, "700 to 1350 nm": 5.0}, "mean_interband_ε2_from_800_to_2500_nm": 42}, "structure": {"cell": {"a": 9.127, "b": 4.291, "c": 6.279, "beta": 110.45}, "sites": [["Hf", "4i", 0.3542, 0, 0.2342], ["Pd", "4i", 0.3504, 0, 0.7962], ["Zn", "2a", 0, 0, 0], ["Zn", "4i", 0.1097, 0, 0.4322]], "relaxed_in": "r²SCAN", "starting_structure": "a calculated one from the Alexandria database"}, "ground_state": {"method": "r²SCAN", "program": "dft", "energy_above_hull_meV_per_atom": 22, "magnetic_order": "none"}, "notes_on_the_results": {"notes": ["The free electrons' plasma energy is 4.03 eV (4.6 along b, 3.7 at 17° from c and 3.7 at 38° from a). The plasmon is given for light polarised in the direction in which the crystal conducts best. That polarisation's ε₁ first rises through zero at 2.36 eV, but with an ε₂ of 11 that is too damped to count as a plasmon. The lowest zero that is sharp, or has little loss, is the plasmon at 13.82 eV.", "Up to 8 eV, the mean ε₂ of the transitions between bands has a local peak of 9.8 at 5.4 eV. For light polarised in the direction in which the crystal conducts best, the ε₂ of the transitions between bands is already over 1 at 0.3 eV, the lowest energy that is looked at, so no onset is given. A clear window, in which it stays under 1 just above the plasmon, is looked for only where the plasmon lies under 5 eV.", "At 633 nm, depending on the polarisation, the reflectance runs from 54 to 62%, a contrast of 8 points.", "The absorption of a small sphere of it in water has no strong, clear peak between 0.5 and 5 eV, but rises to 48 μm² per μm³ by 5 eV. The sphere's plasmon needs ε₁ near −3.5 and a small ε₂.", "From 2.33 eV to 3.73 eV, ε₁ is negative for one polarisation and positive for another, and that is the widest of several such stretches. But to count as hyperbolic it has to be larger in size than ε₂ in both, and no such range is 0.05 eV wide. Within that stretch it comes nearest at 3.04 eV, where ε is −4.2 + 9.2i at 34° from a and 4.3 + 10i along b."]}, "run_times": {"this_property": ["r²SCAN single point with independent-particle optics (7 atoms, 480 k-points, 240-point k-mesh for the optics, 118 bands, k·p interpolation between the k-points): 1.9 min on 4 vCPUs (AMD EPYC)."]}}